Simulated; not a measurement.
{"step": "MoCl4* + AlH2* → AlH2Cl* + MoCl3*", "face": "Mo(110)", "about": "Part of a network of reactions for the thermal atomic layer deposition of Mo on itself. The slab was cut from the crystal at rev-vdW-DF2's lattice (a = 3.149 Å), and is 6.7 Å thick, with its lowest 50% of atoms held. In rev-vdW-DF2's tests of this slab with Cl, CO and an adatom, a finer k-mesh than the energies' moved an energy of adsorption by up to 0.03 eV (1.5%), a wider cell (where the site was the same) by 0.02 eV (0.8%), and more held layers by 0.02 eV (0.9%), where the percentages are of those energies' mean size. ", "method": "Plane-wave PAW DFT in our DFT code. rev-vdW-DF2 made the structures and vibrations, from starts that learned potentials proposed, and r²SCAN+rVV10, optB88-vdW and RPBE are single points on those structures. optB88-vdW is close kin to rev-vdW-DF2, so their agreement shows little, and RPBE has no dispersion, so it binds large fragments too weakly. A star marks what is adsorbed. Each fragment is alone in its cell on a clean face, where a film that grows is crowded and rough. Energies are electronic, with no zero-point energy unless they say so. The slab is Mo64, with its lowest 32 atoms held, in a cell of 1.12 nm² by 22.5 Å, with a dipole correction. Its k-mesh is 2×2 shifted for structures and 3×3 for energies, which are extrapolated from a Gaussian smearing of 0.2 eV. Each energy had a search for lower electronic states. rev-vdW-DF2's also tested for a magnet, and the other methods have spin only where it found one. Wavenumbers are with the slab held still, so by the reduced mass the stretch of a bond to one of its atoms is too low, by up to about half where that atom is much the lighter. Reactants and products are each at their lowest found, and apart, from runs that aren't among those timed here. For a metal complex that any cycle doses, a whole silane, H2, O2, O3 and N2O, that is only among the forms in which it lands from the gas. Atoms count as bonded within 1.22 times the sum of their covalent radii plus 0.1 Å, and hollows of different stacking aren't told apart.", "search": "The learned potential PET-MAD began 36 scans and 80 guesses with the bonds half made, and refined the lowest. Another learned potential climbed from 32 copies of the lowest tops. DFT tried 2 of the lowest paths, and a lower one may exist. Moves between sites and conformers are taken to be faster than the step. One calculator jumped between all these structures, which is the likely cause of any warning on its trajectory's energy.", "known_errors": ["Against 15 barriers of small molecules on Ru, Rh, Ir and NiAl, derived from measurements (three are those of functionals that match molecular beams, one of them RPBE), the mean absolute error was 0.41 eV (46% of the mean size) in rev-vdW-DF2, 0.50 (55%) in r²SCAN+rVV10, 0.35 (39%) in optB88-vdW and 0.16 (18%) in RPBE. On average rev-vdW-DF2 put the 7 from the gas 0.56 eV (77%) too low, the 5 splittings on the surface 0.29 eV (31%) too low and the 3 recombinations 0.28 eV (22%) too high. In rev-vdW-DF2, 29 differences between them of over 0.2 eV (0.87 on average) were 58% off, and 86% had the right sign. So rev-vdW-DF2 missed our pass mark (0.2 eV and 25%, with differences under 50% off and 85% right in sign). RPBE met it. Trends between faces are barely tested. No measured case had a halogen, a precursor or a large ligand, or was on Mo or a silicide.", "In all 26 whole reactions that were checked against tabulated enthalpies (of metal halides, carbonyls and RuO₄), all four methods put the way from the gaseous precursor to the film too far uphill, by a mean 1.6 to 1.9 eV a molecule (47% to 57% of the mean size). Their spread doesn't show this error, and how it's shared among the steps is unknown.", "A random 162 steps were searched again on PET-MAD alone, about three times as hard and from another seed. In rev-vdW-DF2 its top was over 0.1 eV lower (about 14% of a typical barrier) in 24, and that much higher in 11. Only 10 of the lower ones were converged saddles that lead to the products, and those were at most 0.5 eV lower.", "As a test of the program alone, VASP made r²SCAN+rVV10 single points on the same structures for 1099 steps of smaller fragments without spin. Its barriers differed from our DFT code's by a mean 0.004 eV (0.6% of their mean size), and by at most 0.03."], "outcome": "On the lowest proposed path DFT couldn't converge this step's saddle, so the barrier is only an estimate, which may be too high or too low. The top is no stationary point: DFT relaxed it with its reacting coordinates held where PET-MAD's path was highest, and with springs on any other bond within the adsorbate that was about to part. ", "reaction_energy_eV": {"rev-vdW-DF2": 0.44, "r²SCAN+rVV10": 0.45, "optB88-vdW": 0.43, "RPBE": -0.06, "range": "0.51 eV, 148% of their mean size (0.02 eV without RPBE)", "signs": "differ, but only by RPBE's"}, "in_rev-vdW-DF2": {"apart": {"MoCl4*": "Mo to 4 Mo; Cl to 1 Mo (×2); Cl to 3 Mo (×2)", "AlH2*": "Al to 4 Mo; H to 1 Mo", "AlH2Cl*": "Al to 3 Mo; H to 1 Mo (×2)", "MoCl3*": "Mo to 3 Mo; Cl to 2 Mo (×2)"}, "at_the_top": {"bonds_to_the_slab_Å": {"Mo1–Mo(s)": [2.28, 2.64, 2.96, 3.43, 3.46], "Cl2–Mo(s)": [2.59, 2.6], "Cl3–Mo(s)": [2.53], "Cl4–Mo(s)": [2.47, 2.66, 2.88], "Cl5–Mo(s)": [2.5, 2.58, 2.65], "Al6–Mo(s)": [2.58, 2.6, 2.96, 3.02], "H7–Mo(s)": [1.9, 2.06], "H8–Mo(s)": [1.85]}, "own_bonds_Å": {"Mo1–Cl2": 2.42, "Mo1–Cl3": 2.46, "Mo1–Cl4": 2.86, "Al6–H7": 1.9, "Al6–H8": 1.76}, "bader_charge_e": -1.93, "bader_charges_e": {"Mo1": 0.58, "Cl2": -0.62, "Cl3": -0.59, "Cl4": -0.59, "Cl5": -0.61, "Al6": 1.07, "H7": -0.58, "H8": -0.59}, "work_function_eV": {"clean": 4.84, "with_it": 4.49}, "d_band_centre_of_the_bonded_atoms_when_clean_eV": -0.21, "largest_move_of_a_slab_atom_Å": 0.2, "wavenumbers_cm-1": "13i 55 80 91 109 117 133 142 159 172 184 199 218 227 230 236 252 296 412 609 667 1082 1238 1335", "structure_Å": "Mo1 0.00 0.00 1.94; Cl2 0.44 -2.35 2.28; Cl3 -0.36 2.34 2.61; Cl4 2.59 1.21 2.07; Cl5 -3.57 1.37 2.03; Al6 -4.74 4.22 2.02; H7 -2.96 4.44 1.41; H8 -5.88 2.89 1.79; Mo(s) -1.05 -2.13 0.16; Mo(s) -1.96 0.32 0.20; Mo(s) 1.78 -2.30 0.07; Mo(s) 0.91 0.37 -0.11; Mo(s) -0.18 2.92 0.15; Mo(s) 3.66 0.30 0.05; Mo(s) 2.55 2.94 0.04; Mo(s) -2.87 2.88 0.06; Mo(s) -4.71 0.35 0.05; Mo(s) -3.73 5.47 0.01; Mo(s) -6.49 5.57 0.04; Mo(s) -5.68 2.95 -0.05"}}, "run_times": ["a search for a fragment's poses with the learned potential PET-MAD (69 atoms): 373 s on 16 vCPUs (AMD EPYC).", "a search for a step's saddles with the learned potential PET-MAD (72 atoms): 2,693 s on 16 vCPUs (Intel Xeon).", "rev-vdW-DF2 search for a saddle and its ends in our DFT code, with the learned potential PET-MAD choosing the steps (72 atoms): 3,245 s on 16 vCPUs (Intel Xeon).", "rev-vdW-DF2 relaxation of a slab in our DFT code (64 atoms): 29 s on 16 vCPUs (AMD EPYC).", "rev-vdW-DF2 single point on a slab in our DFT code, with a search for lower electronic states, 3 runs (64 to 72 atoms): 19 to 315 s each on 16 vCPUs (AMD EPYC).", "r²SCAN+rVV10 single point on a slab in our DFT code, with a search for lower electronic states, 2 runs (64 to 72 atoms): 123 to 272 s each on 16 vCPUs (AMD EPYC).", "optB88-vdW single point on a slab in our DFT code, with a search for lower electronic states, 2 runs (64 to 72 atoms): 37 to 100 s each on 16 vCPUs (AMD EPYC, Intel Xeon).", "RPBE single point on a slab in our DFT code, with a search for lower electronic states, 2 runs (64 to 72 atoms): 32 to 42 s each on 16 vCPUs (AMD EPYC).", "searches for saddles and their ends with a learned potential, and not DFT (72 atoms): 30 s on one shared H100.", "rev-vdW-DF2 force constants of an adsorbate by finite differences in our DFT code, 2 runs (72 atoms): 271 to 598 s each on 16 vCPUs (AMD EPYC, Intel Xeon)."]}